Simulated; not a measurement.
{"formula": "PdGaRhO6", "space_group": "P4_2nm", "property": "band gap", "method": {"name": "HSE06, without phonons or spin–orbit coupling", "program": "dft", "known_error": "In our one test on a magnet of a 4d or 5d metal HSE06's gap was about 2 eV wider than the measured one, and in 44 magnetic insulators of 3d metals it missed by 0.7 eV on average."}, "notes": ["Whether the gap is direct is judged in the zone of the magnetic cell, which is twice as large as the crystal's primitive cell and folds its bands.", "An atomic sphere holds only a third to three quarters of a 4d or 5d ion's spin.", "The remaining notes are on the crystal's structure and ground state.", "r²SCAN can choose the wrong magnetic order, or give one to a crystal that really has none."], "caution": "Some of these results are doubtful; see the notes after them.", "values": {"band_gap_eV": 1.3, "gap_type": "indirect", "least_direct_gap_eV": 1.34, "sizes_of_the_largest_moments_within_atomic_spheres_μB": {"Rh": 0.87, "O": 0.14}}, "structure": {"cell": {"a": 4.506, "c": 9.163}, "sites": [["Pd", "2a", 0, 0, 0], ["Ga", "2a", 0, 0, 0.332], ["Rh", "2a", 0, 0, 0.6645], ["O", "4c", 0.1904, 0.1904, 0.4981], ["O", "4c", 0.1927, 0.1927, 0.8302], ["O", "4c", 0.1961, 0.1961, 0.1688]], "relaxed_in": "r²SCAN", "starting_structure": "a calculated one from the Alexandria database"}, "ground_state": {"method": "r²SCAN", "program": "dft", "energy_above_hull_meV_per_atom": 48, "band_gap_eV": 0.31, "magnetic_order": "antiferromagnetic"}, "notes_on_the_results": {"notes": ["HSE06 can hold up moments and open a false gap in a compound of a 4d or 5d metal that is really a metal, as many ruthenates and molybdates are.", "The remaining notes are on the crystal's structure and ground state.", "The ground state leaves out spin–orbit coupling, which is strong on Rh, and can change or remove the moments, and with them the order and any gap."]}, "run_times": {"this_property": ["HSE06 single point with band energies (36 atoms, 32 k-points, bands at 5 k-points, spin-polarised): 52 s on 32 vCPUs (AMD EPYC)."]}}